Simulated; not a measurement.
{"formula": "LiPrSn", "space_group": "P6_3mc", "property": "orbital make-up of the electronic states", "method": {"name": "r²SCAN, with Löwdin's projections of the states", "program": "our DFT code", "known_error": "In our tests on 61 crystals, our DFT code and VASP agreed within 0.05 eV on a centre and 1 point on a share nine times in ten, but another choice of orbitals often changes a share by 10 to 60% of itself, and typically moves a centre by 0.1 eV, or by 0.3 for an early metal's d and 0.7 for a metal's p."}, "notes": ["Our DFT code projects the states on free atoms' orbitals, made orthogonal by Löwdin's method, and our own script averages over energy, so counts and shares are approximate.", "A shell's centre is the mean energy of the middle 80% of its filled states, over all its element's atoms, and its marks are the means around their 10% and 90% points. Its count includes its share of the bonds, so a formally empty shell has one too.", "Energies are from the Fermi level, and states are counted down to −17 eV. A shell may have gaps between its marks, so its centre is a mean and needn't be a level. Weight in a distant band can pull a mark far out, and the centre too.", "Densities of states are of both spins, and are converged to about 5%, except beside narrow peaks and in dips. Those at the Fermi level are averaged over about 0.1 eV, so beside a steep edge they take in its tail.", "The rest of the states lies in shells that aren't named, such as most elements' outer s, or in no orbital, as between the atoms. Most metals' empty p shells aren't projected on, so their neighbours' counts and shares take in part of that weight.", "The d shell of Pr is wide enough to take in part of the neighbours' states, so its weight in the filled states and at the Fermi level can be too high.", "These states are calculated without spin–orbit coupling, which would split Sn 5p.", "The remaining notes are on the crystal's structure and ground state.", "Pr is calculated as trivalent, with its 4f electrons held in the core, so their moment and levels are left out. Its PAW file is pslibrary's, regenerated with an added f projector that was set by agreement with VASP.", "The ground state's values with spin–orbit coupling are our DFT code's without it, plus the changes that VASP finds in r²SCAN, since our DFT code can't add it with our PAW files that hold 4f electrons in the core."], "caution": "The crystal's structure or ground state is in some doubt; see the notes after the results.", "structure": {"cell": {"a": 9.56, "c": 7.826}, "sites": [["Li", "2b", "1/3", "2/3", 0], ["Li", "6c", 0.1667, 0.8333, 0.3947], ["Pr", "2a", 0, 0, 0.1788], ["Pr", "6c", 0.4898, 0.5102, 0.6837], ["Sn", "2b", "1/3", "2/3", 0.4157], ["Sn", "6c", 0.1667, 0.8333, 0.9476]], "relaxed_in": "r²SCAN", "starting_structure": "a calculated one from the Materials Project"}, "values": {"filled_shells": {"Pr 5d": {"electrons_per_atom": 2.1, "centre_eV": -1.58, "lower_mark_eV": -5.2, "upper_mark_eV": -0.5}, "Sn 5s": {"electrons_per_atom": 1.4, "centre_eV": -6.92, "lower_mark_eV": -7.4, "upper_mark_eV": -6.0}, "Sn 5p": {"electrons_per_atom": 3.4, "centre_eV": -1.48, "lower_mark_eV": -2.6, "upper_mark_eV": -0.7}}, "states_at_the_fermi_level_per_eV_per_atom": 0.19, "mean_states_per_eV_per_atom_in_ranges_from_the_fermi_level": {"−1.5 to 0 eV": 0.75, "−0.3 to 0 eV": 0.16, "0 to 0.3 eV": 0.24, "0 to 1.5 eV": 0.42}, "shares_at_the_fermi_level_percent": {"Pr 5d": 77, "Sn 5p": 17, "the rest": 6}, "states_at_the_fermi_level_per_eV_per_atom_of_its_element": {"Pr 5d": 0.43, "Sn 5s": 0.002, "Sn 5p": 0.095}}, "ground_state": {"method": "r²SCAN", "program": "our DFT code", "energy_above_hull_meV_per_atom": 0, "magnetic_order_without_4f_moments": "none"}, "notes_on_the_results": {"notes": ["Within 1.5 eV of the Fermi level the density of states, per eV and atom and averaged over about 0.1 eV, is highest (1.46) at −0.90 eV. It stays above half of that from −1.68 to −0.68 eV, which reaches beyond those 1.5 eV. Within 1.5 eV of the Fermi level it is lowest (0.15) at −0.10 eV.", "The remaining notes are on the crystal's structure and ground state.", "Only estimates put some other structures of this formula higher, so one may still be lower. They rest partly on a stored DFT result in VASP's r²SCAN, shifted by a fit to the scale of our DFT code's r²SCAN, and partly on a structure that a learned potential relaxed, and DFT didn't.", "The ground state's bands, in r²SCAN, touch or overlap only slightly, and that functional can close a real gap."]}, "run_times": {"this_property": ["Our DFT code, r²SCAN single point with density of states (24 atoms, 5×5×5 k-mesh, 576-point k-mesh for the density of states): 98 s on 16 vCPUs (AMD EPYC)."]}}